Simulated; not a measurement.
{"formula": "HgCd2Te2Se", "space_group": "Cmc2_1", "property": "point defect", "of": {"defect": "In on Cd's site"}, "method": {"name": "r²SCAN+rVV10 supercell at one k-point, searched from several starting structures in PBEsol, corrected for its size, and set against HSE06's band edges", "program": "VASP 6.6.1, with our DFT code for the band edges and the permittivity, and pydefect 0.10.1 for the correction"}, "notes": ["Charges from +1 to −1 were calculated, in a supercell of 48 atoms whose images lie 10.8 Å apart. There, at one mean-value k-point, away from Γ, VASP relaxed twelve defect structures with PBEsol, and then, with r²SCAN+rVV10, the best at each charge that the defect held. A relaxation stops, often at its first step in the second functional, once it is predicted to gain under 4 meV more in the first or 8 meV in the second, and that gain is counted. One that runs out of steps may have up to 50 meV left. The size correction (after Kumagai and Oba) uses a static permittivity of 12.6 to 13.7 by axis.", "Only the nearest neighbours are listed, so longer bonds may be left out.", "The remaining notes are on the crystal's structure and ground state.", "Without spin–orbit coupling, a narrow gap in r²SCAN+rVV10 of a compound of Sb, Te, Hg or Tl can be too wide as well as too narrow.", "With spin–orbit coupling a gap in r²SCAN+rVV10 is usually too narrow, so it needn't be nearer the real one than the gap without."], "caution": "Some of these results are doubtful; see the notes after them.", "values": {"host_band_gap_eV": 1.01, "stable_charges": [1, 0], "transition_levels": [{"charges": "+1/0", "above_valence_band_eV": 1.0, "below_conduction_band_eV": 0.01, "kind": "shallow donor"}], "formation_energy_with_fermi_level_at_valence_band_top_eV": {"+1": -0.67, "0": 0.33}, "formation_energy_with_fermi_level_in_mid_gap_eV": -0.17, "growth_for_these_energies": {"favours_the_defect": "most", "chemical_potentials_from_elements_at_0_K_eV": {"In": -0.71, "Cd": -0.71}, "in_equilibrium_with": ["the phases into which the crystal would decompose, in its place", "elemental Hg", "solid CdTe from the Materials Project", "solid HgTe from the Materials Project", "solid Hg₅In₂Te₈ from the Materials Project"]}}, "structure": {"cell": {"a": 13.528, "b": 7.801, "c": 7.404}, "sites": [["Hg", "4a", 0, 0.1631, 0], ["Cd", "8b", 0.158, 0.3232, 0.4751], ["Te", "8b", 0.1656, 0.3336, 0.8561], ["Se", "4a", 0, 0.1575, 0.361]], "relaxed_in": "r²SCAN+rVV10", "starting_structure": "a calculated one from the Alexandria database"}, "ground_state": {"method": "r²SCAN+rVV10", "program": "our DFT code", "energy_above_hull_meV_per_atom": 35, "magnetic_order": "none"}, "notes_on_the_results": {"notes": ["Aligned by the mean electrostatic potential, HSE06's valence-band top lies 0.22 eV below r²SCAN+rVV10's, and its conduction-band bottom 0.22 eV above r²SCAN+rVV10's, whose gap is 0.57 eV with the supercell's settings. These values leave out spin–orbit coupling, which narrows the ground state's gap by 0.19 eV. Unless it is said below, a deep level stays put while those edges move, so its depth changes by that edge's shift.", "The level (+1/0) is shallow: no deeper state of its electron was found by a search that began in PBEsol, and a hydrogen-like model with a calculated band mass of 0.082 free-electron masses binds it by under 0.01 eV.", "At a charge of +1, it has 1 Se at 2.61 Å and 3 Te at 2.80 Å, where Cd had 1 Se at 2.64 Å and 3 Te at 2.82 Å.", "These energies put the crystal 35 meV per atom above its competing phases of other formulas, so it is taken as level with them, which narrows the chemical potentials' range or fixes them.", "With the Fermi level at the valence-band top, the formation energy is 2.34 eV at a charge of −1. By these runs that charge is never stable, and in a larger cell the defect may not keep it.", "With the Fermi level less than 0.67 eV above the valence-band top its energy is below zero, so it would form until it had pushed the Fermi level back."], "on_the_method": {"known_error": "Twenty donors' levels were 0.15 eV from measured ones on average, but the seven deeper than 0.1 eV were 0.4 off and the worst 1.4; formation energies were 0.5 eV off for Schottky and Frenkel pairs, nearly all in halides, and a like calculation of neutral oxygen vacancies was 0.8 eV off."}}, "run_times": {"this_property": ["Our DFT code, r²SCAN single point, 2 runs (12 atoms): 14 s (3×3×3 k-mesh) and 35 s (5×5×5 k-mesh) on 4 vCPUs (AMD EPYC).", "Our DFT code, r²SCAN single point with band energies (12 atoms, 72 k-points, bands at 76 k-points): 23 s on 16 vCPUs (AMD EPYC).", "Our DFT code, r²SCAN single point with band energies (12 atoms, 72 k-points, bands at 4 k-points): 23 s on 4 vCPUs (AMD EPYC).", "Our DFT code, HSE06 single point (12 atoms, 36 k-points): 2.3 min on 16 vCPUs (AMD EPYC).", "Our DFT code, r²SCAN single point with band energies (12 atoms, 60 k-points, bands at 4 k-points): 24 s on 4 vCPUs (AMD EPYC).", "Our DFT code, r²SCAN DFPT Γ-point phonons, permittivity and Born charges with their ground state (12 atoms, 5×5×5 k-mesh, further k-points of its own for the field's response): 3.7 min on 16 vCPUs (AMD EPYC).", "pydefect, finite-size charge corrections, 13 runs: 2 to 3 s each on 4 vCPUs (AMD EPYC), summing to 30 s.", "Its runs, timed or not, include those on the perfect crystal, and any on an element, but not those behind its hull of competing phases."]}}